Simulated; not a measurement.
{"material": "amorphous Hf₈₉Si₆Ta₅ oxide", "nominal_atomic_percent": {"Hf": 29.42, "O": 66.94, "Si": 1.98, "Ta": 1.65}, "how_its_cells_were_made": "The learned potential PET-MAD-S 1.6 cooled 6 melts of about 100 atoms (starting temperature 4300 to 4400 K) at 94 to 290 K/ps, with its pressure corrected to DFT's, to 45% of their starting temperature, and then to 300 K in a few ps. VASP, in r²SCAN+rVV10 without spin, then relaxed each glass's atoms and volume at 0 K. Springs kept the hot anions from pairing. So fast a quench leaves more disorder than a real glass has, and the composition may really crystallise or unmix.", "cell": "Number 6 of 6. One cell's values scatter about the glass's.", "atoms_in_the_cell": {"Hf": 29, "O": 67, "Si": 2, "Ta": 2}, "structure": {"method": "A learned potential's quench, last relaxed in r²SCAN+rVV10 by our DFT code.", "cubic_cell_side_angstrom": 10.768, "positions_angstrom": {"Hf": [[7.84, 9.81, 4.51], [0.34, 4.94, 5.45], [3.47, 5.29, 8.06], [2.49, 2.4, 3.22], [0.39, 10.5, 3.63], [2.32, 9.99, 0.97], [5.61, 7.99, 6.24], [8.43, 10.51, 0.78], [7.02, 4.44, 9.94], [7.07, 5.01, 6.24], [3.62, 10.2, 4.38], [5.95, 1.54, 5.25], [9.14, 2.53, 2.94], [10.42, 8.0, 0.89], [2.01, 7.89, 6.44], [10.05, 1.65, 5.92], [7.29, 7.98, 9.46], [7.46, 7.03, 3.1], [3.77, 4.68, 5.16], [6.12, 3.89, 2.94], [1.03, 10.64, 8.75], [9.2, 7.62, 6.32], [0.41, 2.38, 0.66], [8.33, 10.52, 7.64], [3.82, 4.37, 0.92], [3.87, 1.82, 8.24], [2.28, 7.02, 10.31], [4.6, 9.65, 9.5], [5.66, 9.3, 1.93]], "O": [[6.32, 8.17, 4.38], [9.43, 9.77, 5.9], [3.81, 3.55, 7.12], [8.08, 4.33, 2.3], [7.89, 1.29, 6.15], [6.45, 6.28, 9.59], [3.7, 5.58, 10.04], [0.98, 9.03, 10.22], [3.85, 8.91, 2.85], [9.31, 1.55, 1.11], [2.87, 6.19, 1.56], [4.27, 2.94, 10.01], [6.9, 9.64, 6.34], [5.0, 5.9, 6.6], [1.97, 3.68, 4.66], [1.06, 9.27, 7.36], [0.24, 6.86, 6.38], [2.28, 0.18, 2.85], [2.29, 5.6, 6.33], [5.65, 3.57, 5.2], [8.76, 5.06, 10.59], [1.72, 4.55, 8.72], [4.71, 2.46, 1.85], [10.39, 4.0, 1.74], [6.63, 0.44, 1.38], [8.84, 7.98, 4.37], [3.83, 8.99, 6.03], [4.0, 4.29, 3.16], [9.29, 6.56, 1.98], [7.02, 2.56, 10.68], [6.07, 7.36, 1.82], [3.85, 1.49, 4.41], [5.38, 0.74, 9.32], [7.17, 2.28, 3.53], [3.66, 6.67, 4.46], [8.73, 8.49, 0.06], [7.68, 9.29, 2.48], [5.67, 8.56, 8.26], [10.23, 9.89, 1.85], [2.77, 7.28, 8.3], [1.0, 6.14, 3.83], [5.73, 10.6, 4.06], [7.08, 4.07, 7.96], [9.27, 0.65, 3.96], [6.66, 5.5, 4.13], [8.77, 8.54, 8.12], [1.45, 8.38, 1.93], [3.48, 8.54, 0.02], [4.21, 10.74, 0.74], [9.05, 5.44, 5.8], [10.14, 0.74, 7.79], [5.8, 4.66, 1.02], [0.91, 0.8, 5.24], [1.32, 0.7, 0.0], [0.5, 1.77, 2.77], [8.15, 10.72, 9.58], [1.78, 1.9, 8.24], [4.9, 1.01, 6.78], [3.05, 10.62, 8.69], [1.72, 8.88, 4.49], [6.2, 9.13, 10.71], [9.93, 3.28, 4.63], [7.3, 6.92, 6.81], [0.08, 3.39, 6.95], [2.21, 3.15, 1.31], [10.63, 2.97, 9.64], [0.48, 6.44, 0.04]], "Si": [[0.84, 3.25, 8.39], [9.24, 5.05, 1.35]], "Ta": [[2.4, 7.15, 3.15], [5.5, 1.61, 0.32]]}}, "density": {"method": "The volume that VASP's r²SCAN+rVV10 gave after the learned potential's quench.", "known_error": "It was 4% from the measured density (root mean square) in 45 oxide glasses and dense films.", "g_per_cm3": 8.87}, "thermal_conductivity": {"method": "Calculated by the harmonic theory of Allen and Feldman, in r²SCAN+rVV10 without spin, by our plane-wave PAW DFT code. That relaxed the cell's atoms again at its volume, to 0.003 eV/Å, and found its force constants by perturbation theory, at 500 eV and Γ. They were interpolated to 4×4×4 wavevectors, with the long-ranged forces of the Born charges. A mode's diffusivity sums its couplings to the others by the heat flux, and we gave that sum's delta function a Gaussian's standard deviation of 1.2 meV, which is four spacings of the lower half of the modes. The modes have Bose–Einstein statistics, and the structure is frozen at every temperature. Anharmonicity, the long free paths of sound waves, any electrons' heat and a film's interfaces are left out.", "known_error": "It usually reads low, and it failed its check on films. For about 55 bulk oxide glasses at room temperature, it gave a median 0.8 of the measured value, and 0.65 to 1.1 for eight in ten. About a quarter of those were measured as diffusivities, which we multiplied by our own heat capacities. For 19 oxide and nitride films the median was 0.8 too, but that range was 0.5 to 1.6, and it predicted the changes between one laboratory's films no better than assuming none. In–Zn and In–Ga–Zn oxides read 0.45 to 0.75, and no oxide of Hf or Zr could be checked. Other temperatures are nearly unchecked, and the cold values can be much lower still, as Si₃N₄'s was at 100 K.", "at_300_k_w_per_m_k": 0.757, "along_x_y_and_z_at_300_k_w_per_m_k": [0.721, 0.774, 0.778], "by_temperature_w_per_m_k": {"100 K": 0.375, "150 K": 0.512, "200 K": 0.619, "250 K": 0.699, "300 K": 0.757, "400 K": 0.832, "500 K": 0.874, "600 K": 0.899}}, "dielectric_response": {"method": "Perturbation theory in r²SCAN+rVV10 by our DFT code, on a shifted 2×2×2 mesh, with the ions' part from the harmonic modes at Γ. One soft mode can dominate that part in a cell.", "known_error": "These weren't themselves checked against measurements. In 356 oxide cells both constants were a median 2% above those of a method in VASP, whose static constant erred by about 25% against measured oxides. That one was 1.6 to 1.8 times too high for five of nine films with much La or Zr, and only 0.4 to 0.6 of the four highest measured constants, those of Nb₂O₅, SrTa₂O₆, LaLuO₃ and a bismuth borate.", "electronic_dielectric_constant": 4.22, "static_dielectric_constant": 18.6, "mean_born_charges_e": {"Hf": 4.95, "O": -2.42, "Si": 3.74, "Ta": 5.79}}, "notes_on_the_results": {"remarks": ["1 of the 6 melts showed Bragg peaks at first, and ended amorphous only when cooled again, faster."]}, "run_times": ["r²SCAN+rVV10 relaxation, perturbation theory with a field and Allen–Feldman sums in our DFT code (100 atoms): 774 s on 16 vCPUs (AMD EPYC)."]}